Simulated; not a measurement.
{"formula": "GaRhF6", "space_group": "R-3", "property": "Seebeck coefficient against doping and temperature", "of": {"carriers": "electrons"}, "method": {"name": "Boltzmann equation at a constant relaxation time, on r²SCAN's bands with spin–orbit coupling", "program": "The DFT code and BoltzTraP2 26.3.1", "known_error": "In our only tests with gaps over 1 eV in r²SCAN, on three oxides and TiCoSb, whose gaps reach 2.2 eV, it fell short of all 14 measured coefficients, typically by a third."}, "notes": ["BoltzTraP2 interpolated the bands from 144 k-points that symmetry leaves distinct, and misses further points near the edges by about 1 meV.", "Each mass is that of one parabolic band with as many electrons and the same conductivity or Seebeck coefficient.", "The values without an axis are for grains of all orientations side by side.", "While one sign of carrier conducts, the coefficient depends on how the relaxation time changes with energy, and not on its length. The second set of values has scattering in proportion to the density of states, which in doped crystals missed measurements by more, nearly always falling short, and sometimes had the wrong sign.", "Doping only moves the Fermi level in the static crystal's bands, which is crude at 10²¹ per cm³. Phonon drag and polarons are left out, and whether the crystal can be so doped or so heated isn't calculated.", "The remaining notes are on the crystal's structure and ground state.", "In our tests on compounds of Rh, Ir, Pd, Pt or Au with oxygen or a halogen, the gap in r²SCAN was typically 30 to 50% narrower than HSE06's, which may itself be too wide."], "caution": "Some of these results are doubtful; see the notes after them.", "structure": {"cell": {"a": 4.899, "c": 13.388}, "sites": [["Ga", "3a", 0, 0, 0], ["Rh", "3b", 0, 0, 0.5], ["F", "18f", 0.009, 0.3591, 0.7478]], "relaxed_in": "r²SCAN", "starting_structure": "a calculated one, made by putting other elements into a structure from the Materials Project or the Crystallography Open Database and relaxing it with the learned potential PET-OMat"}, "values": {"net_doping_per_cm3": [1e+18, 1e+19, 1e+20, 1e+21], "seebeck_coefficient_microvolt_per_K": {"300 K": [-722, -524, -327, -144], "600 K": [-799, -600, -402, -208], "900 K": [-834, -635, -437, -240]}, "seebeck_coefficient_with_scattering_by_density_of_states_microvolt_per_K": {"300 K": [-670, -472, -277, -101], "600 K": [-754, -556, -359, -168], "900 K": [-799, -601, -403, -208]}, "seebeck_coefficient_by_axis_microvolt_per_K": {"a": {"300 K": [-725, -527, -330, -147], "600 K": [-802, -603, -405, -210], "900 K": [-834, -636, -438, -240]}, "c": {"300 K": [-719, -521, -324, -141], "600 K": [-796, -597, -399, -205], "900 K": [-833, -635, -436, -239]}}, "conductivity_over_relaxation_time_1e18_per_ohm_m_s": {"300 K": [0.01, 0.1, 0.99, 9.5], "600 K": [0.0085, 0.085, 0.84, 8.1], "900 K": [0.0071, 0.071, 0.7, 6.7]}, "conductivity_over_relaxation_time_by_axis_1e18_per_ohm_m_s": {"a": {"300 K": [0.0077, 0.077, 0.77, 7.4], "600 K": [0.0067, 0.067, 0.67, 6.4], "900 K": [0.0056, 0.056, 0.56, 5.4]}, "c": {"300 K": [0.015, 0.15, 1.4, 14], "600 K": [0.012, 0.12, 1.2, 11], "900 K": [0.0099, 0.099, 0.99, 9.4]}}, "fermi_level_above_the_conduction_band_bottom_eV": {"300 K": [-0.15, -0.09, -0.03, 0.05], "600 K": [-0.36, -0.25, -0.12, 0.01], "900 K": [-0.59, -0.42, -0.24, -0.05]}, "conductivity_mass_in_electron_masses": {"300 K": [2.8, 2.8, 2.8, 3.0], "600 K": [3.3, 3.3, 3.3, 3.5], "900 K": [4.0, 4.0, 4.0, 4.2]}, "seebeck_mass_in_electron_masses": {"300 K": [5.9, 5.9, 5.9, 5.8], "600 K": [5.3, 5.3, 5.3, 5.1], "900 K": [4.6, 4.6, 4.6, 4.5]}, "highest_power_factor_over_relaxation_time_1e10_W_per_m_K2_s": {"300 K": 20, "600 K": 35, "900 K": 39}, "doping_at_that_power_factor_per_cm3": {"300 K": 9e+20, "600 K": 1e+21, "900 K": 1e+21}, "seebeck_coefficient_at_that_power_factor_microvolt_per_K": {"300 K": -152, "600 K": -208, "900 K": -240}, "gap_of_these_bands_eV": 2.22}, "ground_state": {"method": "r²SCAN", "program": "dft", "energy_above_hull_meV_per_atom": 25, "magnetic_order": "none"}, "notes_on_the_results": {"notes": ["The bands have a gap of 2.22 eV, against a gap of 2.25 eV without spin–orbit coupling.", "Within 0.3 eV of their bottom, the conduction bands have minima at the zone-boundary point k = (0, 0.5, 1) (3 valleys). Here k is in the reciprocal axes of the conventional cell. Valleys with a barrier of under 15 meV between them count as one.", "The highest power factor is sought among the dopings of 10¹⁷ to 10²¹ per cm³ that give the coefficient the carriers' own sign, and leave the Fermi level within 0.5 eV of the gap. At 600 and 900 K it is still rising at one of those limits."]}, "run_times": {"this_property": ["r²SCAN+SOC single point with band energies, 2 runs (8 atoms, 100 k-points): 8 s (bands at 94 k-points) and 10 s (bands at 74 k-points) on 16 vCPUs (Intel Xeon).", "BoltzTraP2, band interpolation and Boltzmann transport (8 atoms, 5 bands, 144 irreducible k-points): 5 s on 4 vCPUs (Intel Xeon).", "BoltzTraP2, band interpolation and search for valleys (8 atoms, 5 bands, 144 irreducible k-points): 3 s on 4 vCPUs (Intel Xeon).", "Together these used 5.3 vCPU-minutes."]}}